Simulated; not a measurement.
{"formula": "Pb2Se5", "space_group": "P1", "property": "spontaneous polarisation and its reversal", "method": {"name": "r²SCAN+rVV10, by the Berry phase along a path from a relaxed non-polar structure, at 0 K", "program": "The DFT code, with our own scripts for that structure, the path, the branch and the barrier", "known_error": "In our tests on 22 ferroelectric phases, the polarisation at 0 K was typically 28% from the one measured at finite temperature and usually too high, by half or more in all five with barriers under 5 meV per atom. At worst it was 6.6 times the measured one in SrBi₂Ta₂O₉ and 3.5 times in Sn₂P₂S₆, or 1.9 and 2.3 times other published values, which we took up only after seeing those misses. No measurement tests the barrier or the field."}, "notes": ["The polarisation is the change from the reference, a non-polar structure halfway to the reversed crystal, on the one branch that the Berry phase follows over 5 points of a path from there to the crystal, which are interpolated and not relaxed. It is the charge that this route carries, and one that moves other atoms, or turns whole molecules, can give another size or the opposite sign.", "The components add as vectors along the cell's oblique axes, and so aren't projections.", "The reference was relaxed with its symmetry held, and is given with its own axes, origin and order of sites.", "The shifts of the crystal's sites run from the reference to the crystal, and are measured from the mean of the Se atoms.", "The reference is the top of the path. Another route could be easier.", "The ideal field comes from the path's steepest slope of the energy against the polarisation, with the whole crystal turning over at once. Real crystals switch at far lower fields, by moving the walls between domains, if they don't break down first.", "The search went on to far references, which take a large shear, or a shift of over 1.2 Å for some atom or 0.56 Å as a root mean square.", "Of three far references that were found, DFT was given only the two that a learned potential, PET-OMat, chose after relaxing each itself. No value here is the potential's.", "Where a cation has a lone pair, as Pb, Bi and Sn can, r²SCAN can greatly overstate the polar distortion, as it did in PbTiO₃ and Sn₂P₂S₆.", "Spin–orbit coupling, which the path leaves out, may narrow the gap along it, and if it closes the gap the polarisation doesn't hold.", "The remaining notes are on the crystal's structure and ground state.", "The ground state's two gaps alone don't show whether spin–orbit coupling has inverted the bands.", "Without spin–orbit coupling, the gap in r²SCAN+rVV10 of a compound of Pb, Bi or Po can be far wider than the real one, as it is in PbTe and Bi₂Te₃."], "caution": "The crystal's structure or ground state is in some doubt; see the notes after the results.", "values": {"spontaneous_polarisation_μC_per_cm2": 29.9, "switching_barrier_upper_bound_meV_per_atom": 5.2, "polar_well_depth_upper_bound_meV_per_atom": 5.2, "ideal_switching_field_upper_bound_MV_per_cm": 1.6, "its_components_along_the_axes_μC_per_cm2": {"a": 14.6, "b": -20.5, "c": 9.0}, "quanta_between_branches_μC_per_cm2": {"a": 44.8, "b": 50.2, "c": 51.5}, "shifts_along_the_polarisation_Å": {"Pb1": 0.29, "Pb2": 0.23, "Se1": 0.07, "Se2": 0.07, "Se3": -0.17, "Se4": 0.13, "Se5": -0.09}, "reference_band_gap_eV": 0.3, "reference_energy_above_the_crystal_meV_per_atom": 5.2, "reference_structure": {"space_group": "P-1", "cell": {"a": 5.365, "b": 6.027, "c": 6.181, "alpha": 94.54, "beta": 95.12, "gamma": 105.98}, "sites": [["Pb", "2i", 0.3838, 0.7604, 0.7692], ["Se", "1a", 0, 0, 0], ["Se", "2i", 0.0086, 0.7287, 0.3182], ["Se", "2i", 0.4212, 0.684, 0.2446]]}}, "structure": {"cell": {"a": 5.412, "b": 6.06, "c": 6.213, "alpha": 95.35, "beta": 94.67, "gamma": 106.42}, "sites": [["Pb", "1a", 0, 0, 0], ["Pb", "1a", 0.2205, 0.483, 0.4666], ["Se", "1a", -0.0156, -0.0627, 0.4948], ["Se", "1a", 0.1411, 0.5626, 0.99], ["Se", "1a", 0.5566, 0.5569, 0.8929], ["Se", "1a", 0.5732, 0.246, 0.2475], ["Se", "1a", 0.5778, 1.0054, 0.5402]], "relaxed_in": "r²SCAN+rVV10", "starting_structure": "a calculated one from the Alexandria database"}, "ground_state": {"method": "r²SCAN+rVV10", "program": "dft", "energy_above_hull_meV_per_atom": 88, "magnetic_order": "none"}, "notes_on_the_results": {"notes": ["The path has a gap at every point that was calculated.", "A far one, in space group P-1, lies 5.1 meV per atom above the crystal. It gives no polarisation, since on the way to it the gap closes, or falls under 0.15 eV, in r²SCAN+rVV10 (whose gaps are usually too narrow).", "A far one, in space group P-1, lies 93.4 meV per atom above the crystal. It gives no polarisation, since it has no gap, or one under 0.15 eV, in r²SCAN+rVV10 (whose gaps are usually too narrow).", "The remaining notes are on the crystal's structure and ground state.", "The crystal's relaxation moved far from the starting structure."]}, "run_times": {"this_property": ["r²SCAN+rVV10 relaxation, 8 runs (7 atoms): from 17 s (112 k-points, 12 steps) to 33 s (112 k-points, 16 steps) on 16 vCPUs (AMD EPYC), summing to 3.3 min.", "r²SCAN+rVV10 single point with band energies, 6 runs (7 atoms, 120 k-points): from 6 s (bands at 38 k-points) to 13 s (bands at 60 k-points) on 16 vCPUs (AMD EPYC), summing to 55 s.", "r²SCAN+rVV10 single point with Berry-phase polarisation, 9 runs (7 atoms, 392 k-points): 42 to 83 s each on 16 vCPUs (AMD EPYC), summing to 9.1 min.", "The learned potential PET-OMat, screening of polarisation-switching paths (7 atoms, 3 paths): 17 s on 4 vCPUs (Intel Xeon).", "r²SCAN+rVV10 single point (7 atoms, 448 k-points): 12 s on 16 vCPUs (AMD EPYC).", "r²SCAN+rVV10 single point with Berry-phase polarisation, stopped by an error, 2 runs (7 atoms, 392 k-points): 38 to 58 s each on 16 vCPUs (AMD EPYC).", "Together these used 4.0 vCPU-hours."]}}